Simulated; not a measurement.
{"subject": "Diffusion of Pd in place of Ni, with one Ni vacancy, along the coincidence interface of NiAl(110) with O-terminated α-quartz SiO2(0001)", "series": ["Vacancies, alone or with a guest, diffusing along the coincidence interface of NiAl(110) with O-terminated α-quartz SiO2(0001), in which the moving element changes", "Diffusion of Pd in place of Ni, with one Ni vacancy, along interfaces of NiAl (CsCl type), in which the liner or cap changes"], "method": "Plane-wave PAW r²SCAN, at a cutoff of 540 eV, with no spin–orbit coupling, zero-point energy, tunnelling or entropy. The periodic cell has 320 sites and one defect, 8.6 Å from its images. Its size is fixed, as are the atoms at its second interface, 12.1 Å away through the NiAl and 10.9 Å on the other side. The perfect crystal's cell has 128 sites, and meshes that are about as dense. A learned potential proposed the defect's forms and the hops between them, some of several atoms at once, from 4.5 Å into the NiAl, where heights are negative, to 1.0 Å beyond the interface. The guest wasn't tried on the sites of the SiO2 or inside that, where it may lie lower. An optimiser of ours then relaxed on r²SCAN's forces the forms that might be lowest, and the forms and saddles of the lowest routes, aiming at 0.03 eV/Å, on 2 k-points and with a Gaussian smearing of 0.25 eV. Those runs had no spin. It passed by those of the host's hops that the potential, corrected by the case's DFT results, put about 0.3 eV or more under their route's top. For some lesser hop it found only a path that stays under the route's top, and no saddle. Hops in which atoms pass from site to site in a ring round the cell, or that take an antisite about half its width from the rest of the defect, were left out. Each relaxed hop was traced from end to end, in steps that move no atom by more than about 1 Å, so a short one may have no points but its ends and its top. No frequencies were calculated. Each energy is a single point on 14 k-points, with a search for lower electronic states, extrapolated from a smearing of 0.15 eV. There the program solves a few k-points and interpolates to the rest, and the search's trials take a coarser mesh. The other methods are such single points on r²SCAN's deciding structures, on 14 k-points, scaled to their own volume of NiAl: PBEsol (510 eV, lengths × 0.9993) and RPBE (510 eV, lengths × 1.0186). Lengths, charges and moments are r²SCAN's. A route is a chain of hops that carries Pd on without end, at least partly along the named direction, and its migration barrier is its highest point over that defect's lowest form. A guest and its vacancy or extra atom travel together, within about half the cell's width, so routes on which they part are left out. Of the host's atoms only Ni was sent from site to site, so forms and routes with antisites weren't sought, though any that turned up count. They could raise or lower the barrier. Each migration barrier counts from the lowest state in its own cell, so where the interface binds the mover it can have a higher one than the crystal and still carry more.", "known_errors": "In random cases without a gap, a second search, twice as hard and on another potential, changed the easiest direction's value by 0.03 eV on average (2% of the mean value), and by over 0.1 eV in 4 of 32, and the other direction's by 0.02 eV on average (1% of the mean value), and by over 0.1 eV in 3 of 32. In tests, mostly of metals' grain boundaries, a new search in a cell of about twice the area changed the easiest direction's value by 0.15 eV on average (8% of the mean value), and by over 0.1 eV in 7 of 12, and the other direction's by 0.13 eV on average (6% of the mean value), and by over 0.1 eV in 3 of 11. One ordered boundary or interface at 0 K isn't a real one, which is more disordered and has many routes. ", "lab_check": "This sort missed its lab check, of activation energies along wires' interfaces. Differences between liners or caps were off by 0.39 eV, or 128% of their measured size. Real liners and caps are often amorphous, and ours are crystals.", "clean_interface": {"method": "r²SCAN", "surface_cells_of_wire_and_partner": [15, 8], "angle_between_their_shortest_lattice_vectors_deg": 30.0, "wire_strain_percent": 0, "partner_principal_strains_percent": [2.9, 0.8], "wire_thickness_A": 12.1, "partner_thickness_A": 10.9, "wire_atoms_in_a_full_layer": 30, "wire_atoms_added_at_the_interface": 4, "wires_outer_layers": [{"atoms": 5, "spacing_from_the_partners_first_layer_A": 0.46}, {"atoms": 29, "spacing_from_the_partners_first_layer_A": 2.39}], "pairs_across_the_interface": {"Al-O": {"shortest_A": 1.72, "within_2.24_A": {"pairs_per_nm2": 14.4, "mean_A": 1.88}}, "Al-Si": {"shortest_A": 2.82}, "Ni-O": {"shortest_A": 2.18, "within_2.28_A": {"pairs_per_nm2": 1.1, "mean_A": 2.21}}, "Ni-Si": {"shortest_A": 3.21}}, "work_of_separation_J_m2": 5.68, "parted_face": "The faces keep the interface's own arrangement or number of atoms, so they aren't both perfect.", "work_of_adhesion_against_a_perfect_face_J_m2": 5.0, "work_of_parting_one_layer_within_the_wire_J_m2": 3.37, "bonds_that_the_partners_bare_face_formed_A": {"O-O": [1.44, 1.61, 1.61, 1.61, 1.61, 1.62, 1.62]}, "partner": "Every layer of it has distorted, by 0.31 to 1.19 Å.", "found_by": "learned potentials' searches over translations and the number of the wire's formula units, with the lowest forms relaxed in r²SCAN. The orientation and termination were chosen, and the interface was kept sharp.", "antisites": "The clean interface already has Ni on sites of the crystal's Al (1.3 to 1.6 Å from the plane). Sites here are named by their atoms in the clean cell. So a guest or vacancy in such an atom's place is really on the other sublattice, and its binding includes that antisite's removal, while the other element in its place restores the crystal's order."}, "doubts": ["Some of these results are doubtful; see the notes after them."], "in_the_perfect_crystal": [{"defect": "Pd in place of Ni, with one Ni vacancy", "searched": {"PET-MAD": {"starts": 20, "forms": 4, "paths": 13}, "r²SCAN": {"forms": 4, "paths": 2}}, "forms": [{"form": "A", "Pd": {"neighbours_A": {"Al": [2.53, 2.53, 2.54, 2.54, 2.55, 2.55, 2.55, 2.55], "Ni": [2.85, 2.85, 2.85, 2.85, 2.86]}, "next_atom_beyond_those_A": 4.04, "Voronoi_volume_A3": 12.6, "from_the_nearest_Ni_site_A": 0.03, "Bader_charge_e": -2.57}, "emptiest_Ni_site_before_it_was_emptied": {"neighbours_A": {"Al": [2.48, 2.48, 2.48, 2.48, 2.48, 2.48, 2.48, 2.48], "Ni": [2.86, 2.86, 2.86, 2.86, 2.86, 2.86]}, "next_atom_beyond_those_A": 4.05, "Voronoi_volume_A3": 11.7}, "nearest_atom_to_that_site_now_A": 2.43, "Pd_to_that_A": 2.89, "over_the_lowest_form_eV": {"r²SCAN": 0.0}}, {"form": "B", "Pd": {"neighbours_A": {"Al": [2.54, 2.55, 2.55, 2.55, 2.55, 2.55, 2.56, 2.56], "Ni": [2.86, 2.86, 2.86, 2.86, 2.89, 2.89]}, "next_atom_beyond_those_A": 4.03, "Voronoi_volume_A3": 12.5, "from_the_nearest_Ni_site_A": 0.02, "Bader_charge_e": -2.29}, "emptiest_Ni_site_before_it_was_emptied": {"neighbours_A": {"Al": [2.48, 2.48, 2.48, 2.48, 2.48, 2.48, 2.48, 2.48], "Ni": [2.86, 2.86, 2.86, 2.86, 2.86, 2.86]}, "next_atom_beyond_those_A": 4.05, "Voronoi_volume_A3": 11.7}, "nearest_atom_to_that_site_now_A": 2.39, "Pd_to_that_A": 4.03, "over_the_lowest_form_eV": {"r²SCAN": 0.02}}], "main_hops": [{"hop": 1, "between_forms": ["A", "A"], "atoms_that_move_A": [["Pd", 2.92]], "Pd_at_the_top": {"neighbours_A": {"Al": [2.34, 2.34, 2.34, 2.35]}, "next_atom_beyond_those_A": 3.19, "Voronoi_volume_A3": 16.1}, "top_over_its_two_ends_eV": {"r²SCAN": [2.53, 2.53]}, "top_over_the_lowest_form_eV": {"r²SCAN": 2.53}}, {"hop": 2, "between_forms": ["A", "B"], "atoms_that_move_A": [["Ni", 2.96]], "Ni_at_the_top": {"neighbours_A": {"Al": [2.19, 2.24, 2.27, 2.32]}, "next_atom_beyond_those_A": 2.98, "Voronoi_volume_A3": 15.3}, "top_over_its_two_ends_eV": {"r²SCAN": [2.74, 2.72]}, "top_over_the_lowest_form_eV": {"r²SCAN": 2.74}}], "lowest_route_in_any_direction": {"hops_in_a_repeat": 5, "repeat_A": 2.86, "highest_hop": 2, "migration_barrier_eV": {"r²SCAN": 2.74, "PBEsol": 2.59, "RPBE": 2.33}}}], "at_the_interface": [{"defect": "Pd in place of Ni, with one Ni vacancy", "searched": {"PET-MAD": {"starts": 292, "forms": 363, "paths": 448}, "r²SCAN": {"forms": 52, "paths": 30, "further_tops_looked_at": 15}}, "forms": [{"form": "A", "Pd": {"height_A": -1.24, "neighbours_A": {"O": [2.38, 2.91], "Al": [2.49, 2.5, 2.56, 2.6, 2.79], "Ni": [2.73, 2.9]}, "next_atom_beyond_those_A": 3.19, "Voronoi_volume_A3": 15.9, "from_the_nearest_Ni_site_A": 0.16}, "emptiest_Ni_site_before_it_was_emptied": {"height_A": -1.55, "neighbours_A": {"Al": [2.29, 2.31, 2.48, 2.52, 2.61], "Ni": [2.48, 2.59, 2.74]}, "next_atom_beyond_those_A": 2.88, "Voronoi_volume_A3": 14.7}, "nearest_atom_to_that_site_now_A": 2.15, "Pd_to_that_A": 2.9, "host_atoms_well_off_their_sites": 1, "over_the_lowest_form_eV": {"r²SCAN": 0.0}}, {"form": "B", "Pd": {"height_A": -1.29, "neighbours_A": {"Al": [2.46, 2.48, 2.5, 2.54, 2.63, 2.89], "Ni": [2.67, 2.75, 2.9, 2.92, 3.02], "O": [3.02]}, "next_atom_beyond_those_A": 3.13, "Voronoi_volume_A3": 15.2, "from_the_nearest_Ni_site_A": 0.21}, "emptiest_Ni_site_before_it_was_emptied": {"height_A": -1.39, "neighbours_A": {"O": [2.24], "Al": [2.38, 2.42, 2.42, 2.52, 2.64, 2.71], "Ni": [2.67, 2.75]}, "next_atom_beyond_those_A": 2.9, "Voronoi_volume_A3": 13.5}, "nearest_atom_to_that_site_now_A": 2.35, "Pd_to_that_A": 3.81, "host_atoms_well_off_their_sites": 1, "over_the_lowest_form_eV": {"r²SCAN": 0.56}}, {"form": "C", "Pd": {"height_A": -1.31, "neighbours_A": {"O": [2.44, 2.92], "Al": [2.45, 2.49, 2.51, 2.55, 2.72], "Ni": [2.75, 2.85, 2.98]}, "next_atom_beyond_those_A": 3.17, "Voronoi_volume_A3": 15.3, "from_the_nearest_Ni_site_A": 0.19}, "emptiest_Ni_site_before_it_was_emptied": {"height_A": -1.44, "neighbours_A": {"Al": [2.34, 2.37, 2.47, 2.5, 2.51, 2.83], "Ni": [2.5, 2.7, 2.8, 2.86]}, "next_atom_beyond_those_A": 2.96, "Voronoi_volume_A3": 13.8}, "nearest_atom_to_that_site_now_A": 2.22, "Pd_to_that_A": 4.12, "host_atoms_well_off_their_sites": 1, "over_the_lowest_form_eV": {"r²SCAN": 0.77}}, {"form": "D", "Pd": {"height_A": -1.29, "neighbours_A": {"O": [2.45, 2.88], "Al": [2.46, 2.48, 2.5, 2.57, 2.69], "Ni": [2.85, 2.86]}, "next_atom_beyond_those_A": 3.17, "Voronoi_volume_A3": 15.6, "from_the_nearest_Ni_site_A": 0.2}, "emptiest_Ni_site_before_it_was_emptied": {"height_A": -3.24, "neighbours_A": {"Al": [2.45, 2.47, 2.48, 2.48, 2.52, 2.53, 2.55, 2.55], "Ni": [2.67, 2.7, 2.83, 2.87, 2.9, 2.99]}, "next_atom_beyond_those_A": 3.94, "Voronoi_volume_A3": 11.8}, "nearest_atom_to_that_site_now_A": 2.34, "Pd_to_that_A": 2.86, "host_atoms_well_off_their_sites": 1, "over_the_lowest_form_eV": {"r²SCAN": 0.86}}, {"form": "E", "Pd": {"height_A": -1.33, "neighbours_A": {"O": [2.45, 2.91], "Al": [2.49, 2.5, 2.51, 2.6, 2.71], "Ni": [2.74, 2.86, 2.89]}, "next_atom_beyond_those_A": 3.21, "Voronoi_volume_A3": 15.4, "from_the_nearest_Ni_site_A": 0.18, "moment_muB": -0.0}, "emptiest_Ni_site_before_it_was_emptied": {"height_A": -3.15, "neighbours_A": {"Al": [2.47, 2.48, 2.5, 2.51, 2.51, 2.56, 2.58, 2.6], "Ni": [2.59, 2.77, 2.79, 2.94, 2.99, 3.01]}, "next_atom_beyond_those_A": 3.39, "Voronoi_volume_A3": 12.1}, "nearest_atom_to_that_site_now_A": 2.31, "Pd_to_that_A": 3.97, "host_atoms_well_off_their_sites": 1, "over_the_lowest_form_eV": {"r²SCAN": 1.33}}, {"form": "F", "Pd": {"height_A": -3.45, "neighbours_A": {"Al": [2.5, 2.51, 2.52, 2.54, 2.54, 2.58, 2.85], "Ni": [2.59, 2.69, 2.79, 2.82, 2.85, 2.87]}, "next_atom_beyond_those_A": 3.98, "Voronoi_volume_A3": 12.9, "from_the_nearest_Ni_site_A": 0.02}, "emptiest_Ni_site_before_it_was_emptied": {"height_A": -3.27, "neighbours_A": {"Al": [2.45, 2.46, 2.47, 2.49, 2.55, 2.57, 2.64, 2.71], "Ni": [2.67, 2.72, 2.84, 2.84, 2.85, 3.11]}, "next_atom_beyond_those_A": 3.81, "Voronoi_volume_A3": 12.2}, "nearest_atom_to_that_site_now_A": 2.39, "Pd_to_that_A": 2.85, "over_the_lowest_form_eV": {"r²SCAN": 1.81}}, {"form": "G", "Pd": {"height_A": -3.27, "neighbours_A": {"Al": [2.52, 2.53, 2.53, 2.54, 2.59, 2.62, 2.72, 2.79], "Ni": [2.7, 2.74, 2.81, 2.85, 3.05]}, "next_atom_beyond_those_A": 3.82, "Voronoi_volume_A3": 13.3, "from_the_nearest_Ni_site_A": 0.02, "Bader_charge_e": -2.06}, "emptiest_Ni_site_before_it_was_emptied": {"height_A": -3.44, "neighbours_A": {"Al": [2.43, 2.47, 2.47, 2.48, 2.49, 2.51, 2.69], "Ni": [2.52, 2.66, 2.82, 2.82, 2.84, 2.86, 2.92]}, "next_atom_beyond_those_A": 3.93, "Voronoi_volume_A3": 11.8}, "nearest_atom_to_that_site_now_A": 2.39, "Pd_to_that_A": 2.85, "over_the_lowest_form_eV": {"r²SCAN": 1.87}}], "main_hops": [{"hop": 1, "between_forms": ["C", "B"], "atoms_that_move_A": [["Pd", 3.98]], "Pd_at_the_top": {"height_A": 0.41, "neighbours_A": {"Al": [2.26, 2.29], "O": [2.38, 2.4]}, "next_atom_beyond_those_A": 2.84, "Voronoi_volume_A3": 18.0}, "top_over_its_two_ends_eV": {"r²SCAN": [2.19, 2.41]}, "top_over_the_lowest_form_eV": {"r²SCAN": 2.97}}, {"hop": 2, "between_forms": ["one that isn't listed", "one that isn't listed"], "atoms_that_move_A": [["Ni", 2.89]], "Ni_at_the_top": {"height_A": -2.85, "neighbours_A": {"Al": [2.22, 2.25, 2.3, 2.55], "Ni": [2.65, 2.72, 2.77, 2.84], "Pd": [2.82]}, "next_atom_beyond_those_A": 3.39, "Voronoi_volume_A3": 14.8}, "top_over_the_lowest_form_eV": {"r²SCAN": 3.16}}, {"hop": 3, "between_forms": ["one that isn't listed", "one that isn't listed"], "atoms_that_move_A": [["Ni", 2.86], ["O", 0.86], ["Al", 0.85]], "Ni_at_the_top": {"height_A": -1.36, "neighbours_A": {"O": [2.1], "Al": [2.29, 2.33]}, "next_atom_beyond_those_A": 2.61, "Voronoi_volume_A3": 14.1}, "top_over_the_lowest_form_eV": {"r²SCAN": 3.19}}, {"hop": 4, "between_forms": ["one that isn't listed", "one that isn't listed"], "atoms_that_move_A": [["Ni", 3.68]], "Ni_at_the_top": {"height_A": -1.6, "neighbours_A": {"Al": [2.31, 2.43], "Ni": [2.39, 2.39, 2.45]}, "next_atom_beyond_those_A": 2.74, "Voronoi_volume_A3": 17.1}, "top_over_the_lowest_form_eV": {"r²SCAN": 3.2}}, {"hop": 5, "between_forms": ["G", "F"], "atoms_that_move_A": [["Pd", 2.87]], "Pd_at_the_top": {"height_A": -2.86, "neighbours_A": {"Al": [2.35, 2.37, 2.37, 2.57], "Ni": [2.67, 2.75, 2.82, 2.85, 2.97]}, "next_atom_beyond_those_A": 3.29, "Voronoi_volume_A3": 15.6}, "top_over_its_two_ends_eV": {"r²SCAN": [1.34, 1.4]}, "top_over_the_lowest_form_eV": {"r²SCAN": 3.21}}, {"hop": 6, "between_forms": ["D", "E"], "atoms_that_move_A": [["Ni", 3.0]], "Ni_at_the_top": {"height_A": -2.71, "neighbours_A": {"Al": [2.21, 2.27, 2.3, 2.5], "Ni": [2.65, 2.71, 2.74], "Pd": [2.84]}, "next_atom_beyond_those_A": 3.23, "Voronoi_volume_A3": 14.9, "moment_muB": -0.0}, "top_over_its_two_ends_eV": {"r²SCAN": [2.54, 2.07]}, "top_over_the_lowest_form_eV": {"r²SCAN": 3.4}}], "lowest_route_along_[001]": {"hops_in_a_repeat": 25, "repeat_A": {"[001]": 8.59, "[1-10]": 0.0}, "highest_hop": 5, "migration_barrier_eV": {"r²SCAN": 3.21, "PBEsol": 2.97, "RPBE": 2.94}}, "lowest_route_along_[1-10]": {"hops_in_a_repeat": 49, "repeat_A": {"[001]": 0.0, "[1-10]": 20.25}, "highest_hop": 6, "migration_barrier_eV": {"r²SCAN": 3.4, "PBEsol": 3.28, "RPBE": 2.91}}}], "result": {"in the perfect crystal": {"migration_barrier_eV": {"r²SCAN": 2.74, "PBEsol": 2.59, "RPBE": 2.33}}, "along [001]": {"migration_barrier_eV": {"r²SCAN": 3.21, "PBEsol": 2.97, "RPBE": 2.94}}, "along [1-10]": {"migration_barrier_eV": {"r²SCAN": 3.4, "PBEsol": 3.28, "RPBE": 2.91}}, "segregation_energy_eV_negative_if_bound": {"r²SCAN": -1.86, "PBEsol": -1.57, "RPBE": -1.67}, "easiest_top_over_the_lowest_state_in_the_perfect_crystal_eV": {"r²SCAN": 1.35, "PBEsol": 1.4, "RPBE": 1.24}, "easiest_direction_less_the_perfect_crystal_eV": {"r²SCAN": 0.47, "PBEsol": 0.38, "RPBE": 0.58}, "agreement": "The methods agree on the sign. In r²SCAN, PBEsol and RPBE the migration barrier is higher along the interface. They span 0.20 eV, or 34% of the largest.", "with_the_segregation_energy_counted": {"about": "That difference plus the segregation energy is the change in the activation energy of the flux that this defect carries, while it's dilute and in equilibrium with the perfect crystal. A strongly bound one soon fills its sites, and then gains less. Another defect may carry more.", "easiest_direction_less_the_perfect_crystal_eV": {"r²SCAN": -1.39, "PBEsol": -1.19, "RPBE": -1.1}, "agreement": "The methods agree on the sign. In r²SCAN, PBEsol and RPBE that flux has a lower activation energy along the interface. They span 0.29 eV, or 21% of the largest."}, "log10_rates": {"about": "The common logarithm of (kT/h) exp(−E/kT), per second, with that migration barrier as E. The prefactor is assumed, and entropies and correlation are left out, so it may be off by a few powers of ten. It's for a defect that is already there.", "at_100_C": {"easiest direction": {"r²SCAN": -30.5, "PBEsol": -27.2, "RPBE": -26.4, "spread": 4.1}, "perfect crystal": {"r²SCAN": -24.1, "PBEsol": -22.1, "RPBE": -18.6, "spread": 5.5}}, "at_400_C": {"easiest direction": {"r²SCAN": -10.9, "PBEsol": -9.1, "RPBE": -8.6, "spread": 2.3}, "perfect crystal": {"r²SCAN": -7.4, "PBEsol": -6.2, "RPBE": -4.3, "spread": 3.1}}}}, "structures": {"of": "Pd in place of Ni, with one Ni vacancy, at the interface, relaxed in r²SCAN", "cell_A": [[8.5906, 0.0, 0.0], [0.0, 20.2483, 0.0], [-0.2055, -1.1179, 22.9978]], "interface_at_z_A": 11.5, "symbols": "Al Al Al Al Al Al Al Al Al Al Al Al Al Al Al Si Si Si Si Si Si Si Si O O O O O O O O O O O O O O O O Ni Ni Ni Ni Ni Ni Ni Ni Ni Ni Ni Ni Ni Ni Ni Al Al Al Al Al Al Al Al Al Al Al Al Al Al Al Al Al Al Al Al Al Al Al Al Al Al Al Al Al Al Al Al Al Al Al Al Al Al Al Al Al Al Al Al Al Al Al Al Al Al Al Al Al Al Al Al Al Al Al Al Al Al Al Al Al Al Al Al Al Al Al Al Al Al Al O O O O O O O O O O O O O O O O Si Si Si Si Si Si Si Si O O O O O O O O O O O O O O O O Si Si Si Si Si Si Si Si O O O O O O O O O O O O O O O O Si Si Si Si Si Si Si Si O O O O O O O O O O O O O O O O Si Si Si Si Si Si Si Si O O O O O O O O O O O O O O O O Al Al Ni Ni Ni Ni Ni Ni Ni Ni Ni Ni Ni Ni Ni Ni Ni Ni Ni Ni Ni Ni Ni Ni Ni Ni Ni Ni Ni Ni Ni Ni Ni Ni Ni Ni Ni Ni Ni Ni Ni Ni Ni Ni Ni Ni Ni Ni Ni Ni Ni Ni Ni Ni Ni Ni Ni Ni Ni Ni Ni Ni Ni Ni Ni Ni Ni Ni Ni Ni Ni Ni Ni Ni Ni Ni Ni Pd", "lowest_form_A": [[0.32, 1.73, 0.01], [-0.1, 4.44, 22.55], [0.33, 8.46, 22.94], [0.19, 12.48, 23.0], [0.07, 16.78, 22.88], [2.83, 0.67, 22.97], [3.29, 5.0, 22.6], [2.36, 9.73, 21.54], [2.89, 12.56, 22.99], [3.01, 16.68, 22.89], [5.64, 0.66, 22.92], [6.07, 5.73, 0.18], [5.98, 9.55, 0.02], [5.87, 12.32, 22.56], [5.81, 16.92, 22.61], [6.15, -0.82, 20.42], [6.05, 14.71, 20.44], [5.92, 9.85, 20.38], [5.83, 4.63, 20.53], [1.69, 17.09, 20.41], [1.72, 12.2, 20.11], [1.8, 7.1, 20.4], [1.35, 2.23, 20.61], [6.41, 18.18, 21.43], [6.56, 13.49, 21.38], [6.09, 8.53, 21.29], [6.87, 3.85, 21.57], [2.34, 15.92, 21.35], [2.2, 10.68, 20.13], [2.33, 6.0, 21.45], [1.42, 0.97, 21.67], [5.23, 15.69, 21.45], [5.42, 11.06, 21.35], [4.89, 5.3, 21.72], [5.48, 0.41, 21.19], [1.46, 12.82, 21.64], [1.16, 8.38, 21.2], [1.01, 3.58, 21.42], [0.73, 17.83, 21.5], [7.41, 20.07, 0.19], [7.31, 3.6, 0.29], [7.67, 7.64, 0.39], [7.73, 11.6, 0.33], [7.57, 15.77, 0.08], [1.77, 19.88, 0.2], [2.13, 4.27, 0.26], [1.57, 7.4, 0.3], [1.76, 11.62, 0.53], [1.49, 14.75, 22.98], [4.41, 19.92, 0.24], [4.51, 3.78, 0.38], [3.17, 9.55, 0.44], [4.38, 11.6, 0.14], [4.62, 15.63, 0.08], [0.36, 3.67, 2.02], [0.37, 7.72, 2.26], [0.28, 11.74, 2.33], [0.33, 15.74, 1.97], [0.27, 19.83, 2.04], [3.12, 3.61, 2.24], [3.2, 7.75, 2.05], [3.26, 11.71, 2.26], [3.17, 15.75, 1.94], [3.12, 19.82, 2.11], [6.0, 3.68, 2.2], [6.0, 7.66, 2.08], [6.05, 11.72, 2.08], [6.06, 15.77, 1.98], [6.0, 19.87, 2.05], [0.31, 5.67, 4.14], [0.28, 9.73, 4.22], [0.29, 13.77, 4.14], [0.27, 17.79, 3.91], [0.28, 1.62, 4.06], [3.16, 5.67, 4.16], [3.21, 9.72, 4.2], [3.21, 13.77, 4.11], [3.18, 17.79, 3.94], [3.14, 1.6, 4.11], [6.03, 5.66, 4.1], [6.06, 9.72, 4.16], [6.03, 13.77, 4.07], [6.04, 17.8, 3.96], [6.03, 1.62, 4.08], [0.3, 7.72, 6.15], [0.29, 11.77, 6.28], [0.34, 15.78, 6.05], [0.28, 19.85, 6.08], [0.3, 3.67, 6.18], [3.19, 7.7, 6.15], [3.2, 11.77, 6.26], [3.13, 15.78, 6.03], [3.13, 19.86, 6.05], [3.12, 3.65, 6.14], [6.02, 7.69, 6.12], [6.04, 11.78, 6.27], [6.03, 15.79, 6.05], [6.04, 19.85, 6.03], [6.06, 3.65, 6.15], [0.29, 9.73, 8.17], [0.26, 13.78, 8.28], [0.36, 17.84, 7.98], [0.29, 1.63, 8.17], [0.28, 5.73, 8.22], [3.18, 9.75, 8.19], [3.23, 13.8, 8.23], [3.07, 17.84, 7.92], [3.14, 1.63, 8.05], [3.15, 5.68, 8.13], [6.04, 9.72, 8.16], [6.03, 13.9, 8.38], [6.04, 17.82, 7.92], [6.04, 1.6, 8.08], [6.07, 5.67, 8.1], [0.27, 11.66, 10.3], [0.2, 16.0, 10.23], [0.13, -0.32, 10.33], [0.38, 3.62, 10.61], [0.9, 8.11, 12.2], [3.27, 11.58, 10.4], [3.48, 16.29, 11.1], [3.29, -0.37, 10.15], [3.24, 3.7, 10.48], [3.11, 7.68, 10.44], [6.0, 11.56, 10.64], [5.98, 17.73, 11.65], [5.59, 1.08, 11.95], [5.97, 3.65, 10.04], [6.07, 7.67, 10.22], [4.39, 17.2, 12.51], [4.57, 12.4, 11.64], [4.94, 6.84, 13.15], [4.47, 1.68, 13.12], [0.01, 15.35, 11.87], [0.39, 9.53, 13.03], [0.64, 4.22, 12.31], [0.22, -0.42, 12.28], [7.04, 17.28, 12.96], [7.61, 11.59, 11.74], [7.05, 5.61, 12.3], [7.1, 1.52, 12.7], [3.23, 14.69, 11.89], [2.73, 7.99, 12.31], [3.64, 4.12, 12.26], [2.68, 19.17, 13.04], [8.12, 16.14, 13.18], [8.11, 10.86, 13.16], [8.34, 5.21, 13.18], [8.24, 0.65, 13.39], [3.99, 13.52, 12.74], [3.8, 7.84, 13.55], [4.02, 3.14, 13.51], [3.9, 18.31, 13.6], [5.18, 19.26, 13.87], [5.2, 14.23, 13.55], [4.42, 9.28, 13.98], [5.3, 4.16, 13.94], [0.9, 17.14, 13.65], [0.41, 12.02, 13.87], [0.6, 6.64, 13.7], [0.8, 1.63, 13.96], [7.62, 15.09, 14.31], [6.76, 10.48, 13.96], [7.79, 4.6, 14.6], [7.61, -0.22, 14.62], [2.99, 12.7, 13.76], [2.97, 7.22, 14.78], [2.93, 3.06, 14.69], [3.32, 17.48, 14.87], [6.14, -0.64, 15.14], [6.16, 14.56, 14.81], [5.71, 9.68, 14.87], [6.31, 4.41, 15.22], [1.73, 17.27, 15.12], [1.78, 12.16, 14.73], [1.44, 6.94, 15.16], [1.74, 2.08, 15.18], [6.18, 18.3, 16.05], [6.32, 13.18, 15.62], [6.32, 8.34, 15.57], [6.22, 3.11, 16.15], [1.46, 15.86, 15.78], [2.04, 10.73, 15.45], [1.4, 5.65, 16.1], [2.26, 0.71, 15.86], [5.54, 15.7, 15.78], [5.28, 10.72, 16.02], [5.84, 5.73, 16.0], [5.45, 0.59, 15.93], [1.54, 13.24, 15.9], [0.91, 8.3, 15.85], [0.97, 2.97, 16.3], [1.17, 18.51, 15.96], [5.81, 16.93, 16.81], [5.73, 12.12, 16.69], [6.07, 7.19, 16.68], [5.69, 1.81, 16.95], [1.54, 14.59, 16.76], [1.53, 9.65, 16.57], [1.24, 4.36, 17.08], [1.74, -0.48, 16.82], [4.48, 17.11, 17.7], [4.38, 12.66, 17.39], [4.77, 7.52, 17.58], [4.28, 2.17, 17.66], [0.21, 14.63, 17.68], [0.35, 10.27, 17.49], [-0.1, 4.64, 17.95], [0.52, 0.04, 17.72], [7.13, 16.65, 17.69], [6.88, 11.9, 17.77], [7.39, 7.06, 17.61], [6.81, 1.38, 18.01], [2.89, 14.76, 17.61], [2.81, 9.25, 17.45], [2.59, 4.2, 18.0], [3.02, -0.93, 17.67], [8.18, 15.83, 18.58], [8.05, 11.12, 18.54], [7.96, 5.99, 18.68], [8.07, 0.72, 18.75], [3.84, 13.75, 18.44], [3.87, 8.54, 18.44], [3.61, 3.16, 18.74], [3.9, 18.34, 18.6], [5.21, 19.07, 19.16], [5.12, 14.41, 19.15], [4.82, 9.61, 19.2], [4.85, 3.89, 19.51], [0.84, 16.72, 19.08], [0.36, 12.26, 19.26], [0.65, 6.57, 19.43], [0.2, 1.94, 19.53], [7.43, 15.34, 19.9], [7.35, 10.17, 19.65], [6.75, 5.65, 19.69], [7.59, -0.4, 19.79], [2.91, 13.12, 19.57], [3.06, 7.68, 19.56], [2.77, 2.33, 19.84], [2.96, 17.92, 19.85], [5.24, 5.38, 12.28], [1.34, 18.42, 12.24], [7.42, 1.66, 1.99], [7.56, 5.66, 2.06], [7.48, 9.67, 2.05], [7.43, 13.74, 1.93], [7.37, 17.82, 1.77], [1.72, 1.57, 2.05], [1.76, 5.71, 2.18], [1.69, 9.74, 2.32], [1.76, 13.72, 2.11], [1.74, 17.77, 1.9], [4.56, 1.62, 2.06], [4.49, 5.68, 2.06], [4.72, 9.73, 2.19], [4.69, 13.74, 1.83], [4.66, 17.8, 1.84], [7.49, 3.64, 4.1], [7.44, 7.68, 4.1], [7.42, 11.78, 4.24], [7.46, 15.77, 4.0], [7.46, 19.83, 4.04], [1.68, 3.64, 4.16], [1.8, 7.71, 4.16], [1.77, 11.75, 4.27], [1.74, 15.77, 3.96], [1.68, 19.83, 4.06], [4.59, 3.64, 4.15], [4.6, 7.67, 4.07], [4.66, 11.74, 4.24], [4.61, 15.79, 3.98], [4.6, 19.82, 4.04], [7.48, 5.69, 6.14], [7.45, 9.74, 6.18], [7.45, 13.79, 6.23], [7.5, 17.79, 5.97], [7.48, 1.63, 6.13], [1.71, 5.71, 6.17], [1.75, 9.75, 6.21], [1.74, 13.75, 6.23], [1.7, 17.82, 5.89], [1.68, 1.63, 6.13], [4.6, 5.65, 6.15], [4.62, 9.73, 6.21], [4.63, 13.79, 6.18], [4.57, 17.84, 5.98], [4.6, 1.65, 6.1], [7.43, 7.7, 8.1], [7.35, 11.8, 8.4], [7.57, 15.84, 8.03], [7.46, 19.86, 8.09], [7.54, 3.66, 8.22], [1.79, 7.73, 8.12], [1.79, 11.8, 8.31], [1.7, 19.88, 8.18], [1.72, 3.67, 8.26], [4.59, 7.7, 8.15], [4.65, 11.79, 8.33], [4.49, 15.85, 8.0], [4.58, 19.85, 7.99], [4.53, 3.65, 8.11], [7.45, 9.57, 10.03], [10.32, 15.76, 8.2], [7.44, 17.94, 9.77], [7.38, 1.7, 10.05], [0.32, 7.64, 10.05], [1.7, 9.71, 10.05], [1.79, 17.85, 10.02], [1.8, 1.65, 10.01], [1.78, 5.67, 10.02], [4.66, 9.62, 10.03], [6.0, 16.0, 9.82], [5.92, 19.82, 10.15], [4.57, 1.68, 9.91], [4.64, 5.73, 9.96], [4.54, 17.87, 9.7], [7.39, 5.62, 10.14], [1.79, 13.72, 10.25]], "top_of_the_easiest_route_A": [[0.32, 1.73, 0.01], [-0.1, 4.44, 22.55], [0.33, 8.46, 22.94], [0.19, 12.48, 23.0], [0.07, 16.78, 22.88], [2.83, 0.67, 22.97], [3.29, 5.0, 22.6], [2.36, 9.73, 21.54], [2.89, 12.56, 22.99], [3.01, 16.68, 22.89], [5.64, 0.66, 22.92], [6.07, 5.73, 0.18], [5.98, 9.55, 0.02], [5.87, 12.32, 22.56], [5.81, 16.92, 22.61], [6.15, -0.82, 20.42], [6.05, 14.71, 20.44], [5.92, 9.85, 20.38], [5.83, 4.63, 20.53], [1.69, 17.09, 20.41], [1.72, 12.2, 20.11], [1.8, 7.1, 20.4], [1.35, 2.23, 20.61], [6.41, 18.18, 21.43], [6.56, 13.49, 21.38], [6.09, 8.53, 21.29], [6.87, 3.85, 21.57], [2.34, 15.92, 21.35], [2.2, 10.68, 20.13], [2.33, 6.0, 21.45], [1.42, 0.97, 21.67], [5.23, 15.69, 21.45], [5.42, 11.06, 21.35], [4.89, 5.3, 21.72], [5.48, 0.41, 21.19], [1.46, 12.82, 21.64], [1.16, 8.38, 21.2], [1.01, 3.58, 21.42], [0.73, 17.83, 21.5], [7.41, 20.07, 0.19], [7.31, 3.6, 0.29], [7.67, 7.64, 0.39], [7.73, 11.6, 0.33], [7.57, 15.77, 0.08], [1.77, 19.88, 0.2], [2.13, 4.27, 0.26], [1.57, 7.4, 0.3], [1.76, 11.62, 0.53], [1.49, 14.75, 22.98], [4.41, 19.92, 0.24], [4.51, 3.78, 0.38], [3.17, 9.55, 0.44], [4.38, 11.6, 0.14], [4.62, 15.63, 0.08], [0.36, 3.66, 2.02], [0.37, 7.71, 2.26], [0.28, 11.72, 2.32], [0.32, 15.74, 1.97], [0.27, 19.83, 2.04], [3.11, 3.6, 2.24], [3.2, 7.74, 2.06], [3.27, 11.7, 2.25], [3.17, 15.75, 1.94], [3.12, 19.82, 2.12], [6.01, 3.67, 2.19], [6.0, 7.66, 2.08], [6.04, 11.72, 2.07], [6.06, 15.76, 1.97], [6.0, 19.87, 2.06], [0.31, 5.66, 4.14], [0.29, 9.71, 4.22], [0.29, 13.76, 4.11], [0.24, 17.78, 3.92], [0.26, 1.6, 4.07], [3.16, 5.67, 4.16], [3.21, 9.71, 4.2], [3.22, 13.75, 4.08], [3.19, 17.78, 3.92], [3.15, 1.6, 4.1], [6.04, 5.66, 4.1], [6.06, 9.7, 4.16], [6.03, 13.76, 4.05], [6.05, 17.8, 3.96], [6.04, 1.61, 4.09], [0.31, 7.7, 6.16], [0.29, 11.74, 6.24], [0.35, 15.77, 6.06], [0.3, 19.83, 6.1], [0.29, 3.64, 6.18], [3.2, 7.69, 6.16], [3.2, 11.73, 6.22], [3.14, 15.73, 6.0], [3.15, 19.82, 6.07], [3.12, 3.68, 6.11], [6.03, 7.68, 6.13], [6.05, 11.75, 6.24], [6.04, 15.78, 6.06], [6.0, 19.82, 6.08], [6.08, 3.62, 6.14], [0.28, 9.72, 8.2], [0.34, 13.74, 8.16], [0.41, 17.84, 7.97], [0.36, 1.54, 8.18], [0.26, 5.72, 8.22], [3.19, 9.7, 8.2], [3.21, 13.73, 8.2], [3.06, 17.63, 7.86], [3.12, 1.86, 8.01], [3.16, 5.66, 8.14], [6.07, 9.72, 8.17], [5.97, 13.84, 8.25], [5.94, 17.85, 8.03], [5.92, 1.46, 8.15], [6.1, 5.65, 8.1], [0.3, 11.76, 10.33], [0.24, 15.93, 10.3], [0.2, -0.35, 10.35], [0.4, 3.56, 10.61], [0.94, 8.02, 12.2], [3.25, 11.62, 10.35], [3.29, 15.76, 10.36], [3.42, -0.45, 11.0], [3.24, 3.75, 10.52], [3.14, 7.68, 10.41], [6.03, 11.75, 10.56], [5.97, 17.55, 11.64], [5.65, 1.14, 11.94], [5.97, 3.58, 10.06], [6.1, 7.67, 10.22], [4.59, 17.14, 12.7], [4.56, 12.34, 11.63], [5.0, 6.85, 13.15], [4.53, 1.73, 13.14], [0.15, 15.34, 11.99], [0.46, 9.42, 13.09], [0.65, 4.17, 12.31], [0.3, -0.44, 12.34], [7.21, 17.39, 12.86], [7.63, 11.3, 11.7], [7.08, 5.58, 12.3], [7.18, 1.51, 12.68], [3.13, 14.51, 11.67], [2.77, 7.95, 12.28], [3.64, 4.16, 12.3], [2.89, 19.17, 12.71], [8.16, 16.17, 13.22], [8.15, 10.72, 13.17], [8.36, 5.17, 13.18], [8.29, 0.65, 13.42], [3.93, 13.49, 12.66], [3.83, 7.83, 13.53], [4.04, 3.18, 13.53], [4.03, 18.34, 13.56], [5.2, 19.41, 13.88], [5.11, 14.27, 13.48], [4.42, 9.27, 13.98], [5.32, 4.19, 13.96], [0.95, 17.2, 13.7], [0.4, 11.95, 13.82], [0.64, 6.59, 13.68], [0.84, 1.65, 13.96], [7.53, 15.17, 14.32], [6.81, 10.4, 14.0], [7.82, 4.58, 14.61], [7.64, -0.17, 14.68], [2.96, 12.69, 13.72], [2.99, 7.19, 14.76], [2.97, 3.05, 14.73], [3.27, 17.77, 14.87], [6.16, -0.6, 15.17], [6.06, 14.59, 14.76], [5.7, 9.65, 14.88], [6.34, 4.4, 15.24], [1.75, 17.33, 15.17], [1.76, 12.15, 14.69], [1.46, 6.93, 15.15], [1.76, 2.08, 15.2], [6.2, 18.27, 15.98], [6.22, 13.2, 15.56], [6.29, 8.32, 15.59], [6.24, 3.09, 16.14], [1.58, 15.88, 15.74], [2.03, 10.74, 15.45], [1.42, 5.64, 16.1], [2.25, 0.68, 15.85], [5.44, 15.71, 15.76], [5.28, 10.72, 16.01], [5.86, 5.71, 16.04], [5.47, 0.57, 16.03], [1.51, 13.26, 15.84], [0.94, 8.29, 15.85], [1.0, 2.97, 16.32], [1.12, 18.49, 16.08], [5.77, 16.93, 16.78], [5.73, 12.12, 16.66], [6.06, 7.17, 16.71], [5.68, 1.83, 16.99], [1.55, 14.6, 16.72], [1.54, 9.64, 16.56], [1.25, 4.37, 17.09], [1.7, -0.45, 16.86], [4.43, 17.17, 17.66], [4.4, 12.62, 17.42], [4.77, 7.49, 17.6], [4.25, 2.22, 17.64], [0.22, 14.68, 17.63], [0.37, 10.24, 17.49], [-0.12, 4.65, 17.93], [0.46, 0.12, 17.7], [7.08, 16.63, 17.68], [6.94, 11.92, 17.68], [7.4, 7.08, 17.63], [6.76, 1.45, 18.1], [2.9, 14.72, 17.6], [2.83, 9.25, 17.44], [2.58, 4.23, 18.04], [2.98, -0.87, 17.75], [8.17, 15.84, 18.56], [8.06, 11.12, 18.51], [7.95, 5.99, 18.68], [8.04, 0.76, 18.77], [3.85, 13.73, 18.45], [3.87, 8.54, 18.45], [3.6, 3.18, 18.75], [3.88, 18.37, 18.61], [5.21, 19.07, 19.16], [5.12, 14.42, 19.15], [4.82, 9.6, 19.2], [4.85, 3.89, 19.51], [0.82, 16.73, 19.08], [0.37, 12.27, 19.24], [0.65, 6.56, 19.43], [0.19, 1.96, 19.55], [7.43, 15.32, 19.88], [7.33, 10.2, 19.63], [6.74, 5.64, 19.69], [7.6, -0.4, 19.79], [2.92, 13.11, 19.59], [3.05, 7.69, 19.56], [2.77, 2.32, 19.84], [2.97, 17.91, 19.85], [5.27, 5.39, 12.29], [1.31, 18.33, 12.22], [7.42, 1.66, 2.0], [7.56, 5.66, 2.06], [7.48, 9.67, 2.06], [7.42, 13.74, 1.91], [7.37, 17.82, 1.77], [1.72, 1.56, 2.06], [1.76, 5.7, 2.18], [1.69, 9.73, 2.31], [1.75, 13.72, 2.1], [1.73, 17.78, 1.9], [4.57, 1.62, 2.06], [4.5, 5.67, 2.07], [4.72, 9.72, 2.19], [4.7, 13.74, 1.84], [4.66, 17.79, 1.83], [7.5, 3.64, 4.09], [7.44, 7.66, 4.1], [7.42, 11.75, 4.21], [7.45, 15.76, 4.01], [7.45, 19.82, 4.06], [1.67, 3.63, 4.15], [1.8, 7.7, 4.17], [1.77, 11.73, 4.24], [1.74, 15.77, 3.96], [1.68, 19.83, 4.07], [4.6, 3.64, 4.13], [4.61, 7.67, 4.09], [4.66, 11.72, 4.22], [4.63, 15.78, 3.97], [4.61, 19.82, 4.07], [7.49, 5.67, 6.13], [7.46, 9.71, 6.18], [7.46, 13.76, 6.17], [7.46, 17.81, 6.05], [7.46, 1.57, 6.21], [1.7, 5.7, 6.18], [1.74, 9.73, 6.22], [1.75, 13.72, 6.15], [1.71, 17.79, 5.83], [1.69, 1.63, 6.08], [4.62, 5.65, 6.14], [4.63, 9.7, 6.22], [4.62, 13.75, 6.16], [4.59, 17.77, 5.95], [4.6, 1.67, 6.07], [7.44, 7.71, 8.12], [7.39, 11.8, 8.36], [7.58, 15.81, 8.03], [7.46, 19.82, 8.12], [7.53, 3.6, 8.22], [1.78, 7.71, 8.14], [1.79, 11.74, 8.26], [1.75, 15.68, 8.33], [1.66, 3.71, 8.27], [4.61, 7.68, 8.16], [4.63, 11.72, 8.27], [4.51, 15.77, 8.02], [4.61, 3.68, 8.08], [7.44, 9.63, 10.1], [7.49, 13.85, 9.97], [7.51, 17.9, 9.78], [7.43, 1.62, 10.0], [0.3, 7.65, 10.06], [1.71, 9.71, 10.05], [1.78, 13.65, 10.11], [1.75, 17.84, 9.99], [1.87, 1.62, 10.06], [1.74, 5.67, 10.02], [4.68, 9.65, 10.03], [6.07, 15.92, 9.84], [5.82, 19.76, 10.13], [4.44, 1.67, 10.01], [4.68, 5.71, 9.96], [4.41, 17.76, 9.83], [7.39, 5.59, 10.15], [3.25, 19.85, 8.64]]}, "notes_on_the_results": {"doubts": ["For Pd in place of Ni, with one Ni vacancy, at the interface: its route along [1-10] passes a form with an atom on another element's site, and such routes weren't sought systematically.", "At the interface a lone Ni vacancy's lowest route passes through antisites in r²SCAN. Those weren't sought systematically beside the guest, so the guest's barrier may be too high, and its values don't compare with that vacancy's."]}, "run_times": ["search for forms and paths on the learned potential PET-MAD (319 atoms): 34,323 s on 16 vCPUs (AMD EPYC).", "r²SCAN relaxations of forms, paths and saddles in the DFT code, 27 runs (319 atoms): 37 to 317 s each on one H100.", "force constants on the learned potential PET-MAD, from which DFT's optimiser starts, 23 runs (319 atoms): 122 to 701 s each on 8 vCPUs (AMD EPYC, AMD EPYC 9755).", "search for forms and paths on the learned potential PET-MAD, 10 runs (127 to 319 atoms): 4 to 9,536 s each on 8 vCPUs (AMD EPYC, AMD EPYC 9755, Intel Xeon).", "r²SCAN single point, with a search for lower electronic states, in the DFT code, 17 runs (127 to 319 atoms): 40 to 150 s each on one H100.", "PBEsol stresses of the perfect crystal, for its lattice, in the DFT code (2 atoms): 5 s on 16 vCPUs (AMD EPYC).", "PBEsol single point, with a search for lower electronic states, in the DFT code, 7 runs (127 to 319 atoms): 22 to 50 s each on one H100.", "RPBE stresses of the perfect crystal, for its lattice, in the DFT code (2 atoms): 7 s on 16 vCPUs (AMD EPYC).", "RPBE single point, with a search for lower electronic states, in the DFT code, 7 runs (127 to 319 atoms): 23 to 52 s each on one H100.", "r²SCAN single point, with a search for lower electronic states, in the DFT code, 2 runs (128 to 320 atoms): 32 to 96 s each on one H200.", "PBEsol single point, with a search for lower electronic states, in the DFT code, 2 runs (128 to 320 atoms): 19 to 37 s each on one H200.", "RPBE single point, with a search for lower electronic states, in the DFT code, 2 runs (128 to 320 atoms): 20 to 40 s each on one H200.", "r²SCAN relaxations of forms, paths and saddles in the DFT code, 5 runs (127 atoms): 279 to 890 s each on 8 vCPUs (AMD EPYC 9755)."]}